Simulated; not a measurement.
{"formula": "CaAl2Si2O7(OH)2·H2O", "space_group": "Cmcm", "property": "relaxed structure and ground state", "method": {"name": "r²SCANh", "program": "dft", "in_general": "The crystal is relaxed with density functional theory in a plane-wave PAW code, using r²SCANh, a hybrid of r²SCAN with a tenth of exact exchange, with spin. DFT starts from a learned potential's guess (PET-MAD or PET-OMat) where that lies near the starting structure, and from the starting structure too where the guess goes far. A few collinear magnetic orders are tried wherever a moment survives, and the relaxation keeps the starting symmetry unless such an order lowers it. All this is at 0 K, for perfectly ordered crystals, without zero-point energy, spin–orbit coupling, a Hubbard U or long-range dispersion forces. Here r²SCAN relaxes each crystal first and searches its magnetic orders. r²SCANh then relaxes it again on a coarser k-mesh, and its energy is corrected to the usual mesh by the change that r²SCAN shows between the two. That leaves an error of about 2 meV per atom in an insulator, and up to 20 in a metal. Where both functionals give a crystal no moments and a gap of over 0.15 eV, and r²SCAN shows that the coarser mesh displaces its structure, that is corrected in the same way."}, "values": {"volume_Å3_per_atom": 8.82, "density_g_per_cm3": 3.11, "formation_energy_eV_per_atom": -2.588, "band_gap_eV": 7.05, "least_direct_gap_eV": 7.05, "magnetic_order": "none"}, "structure": {"cell": {"a": 5.809, "b": 8.806, "c": 13.108}, "sites": [["Ca", "4c", 0, 0.1658, 0.25], ["Al", "8d", 0.25, 0.25, 0], ["H", "8f", 0, 0.035, 0.5644], ["H", "8f", 0, 0.1646, 0.6883], ["Si", "8f", 0, 0.4825, 0.6326], ["O", "4c", 0, 0.4507, 0.25], ["O", "4c", 0, 0.8959, 0.25], ["O", "8f", 0, 0.1426, 0.5518], ["O", "8f", 0, 0.3605, 0.0651], ["O", "16h", 0.2291, 0.3818, 0.6152]], "relaxed_in": "r²SCANh", "starting_structure": "a measured one from the Crystallography Open Database", "before_relaxation": {"space_group": "Cmcm", "cell": {"a": 5.85, "b": 8.79, "c": 13.122}, "sites": [["Ca", "4c", 0, 0.1667, 0.25], ["Al", "8d", 0.25, 0.25, 0], ["H", "8f", 0, 0.0383, 0.561], ["H", "8f", 0, 0.1623, 0.6886], ["Si", "8f", 0, 0.4807, 0.6328], ["O", "4c", 0, 0.4504, 0.25], ["O", "4c", 0, 0.8899, 0.25], ["O", "8f", 0, 0.1382, 0.5477], ["O", "8f", 0, 0.3629, 0.0648], ["O", "16h", 0.2273, 0.3785, 0.617]]}}, "measured": ["Measured at 295 K: a = 5.850 Å, b = 8.790 Å and c = 13.122 Å (Kolesov et al., European Journal of Mineralogy, 2007; COD 9010839). The relaxed volume is 0.6% smaller. In the measured cell, the relaxed fractional coordinates put every atom within 0.07 Å of its measured place."], "notes_on_the_results": {"notes": ["Relaxed CaAl₂Si₂O₇(OH)₂·H₂O: space group Cmcm, 38 atoms in the primitive cell, 8.82 Å³ per atom, 3.11 g/cm³", "Neighbours: Ca has 8 O (6 at 2.38 to 2.51 and 2 at 2.97 Å) [4 more O at 3.47 to 3.54 Å]. Al has 6 O (2 at 1.86, 2 at 1.91 and 2 at 1.95 Å) [AlO₆ octahedron, angles 80 to 100°]. H1 has 1 O at 0.96 Å, and faces 2 O at 2.18 Å (O–H···O 132°). H2 has 1 O at 0.97 Å, and faces 1 O at 1.80 Å (O–H···O 140°). Si has 4 O (2 at 1.62, 1 at 1.64 and 1 at 1.65 Å) [SiO₄ tetrahedron, angles 102 to 113°]. O1 has 2 Si at 1.65 Å (138° apart) and 1 Ca at 2.51 Å. O2 has 2 H at 0.97 Å (113° apart) and 1 Ca at 2.38 Å. O3 has 1 H at 0.96 Å and 2 Al at 1.86 Å (Al–O–Al 103°). O4 has 1 Si at 1.64 Å, 2 Al at 1.95 Å and 1 Ca at 2.97 Å. O5 has 1 Si at 1.62 Å, 1 Al at 1.91 Å (Si–O–Al 120°) and 1 Ca at 2.40 Å. The shortest Al–Al distance is 2.90 Å, Al–Si 3.05 Å, Si–Si 3.08 Å, Ca–Si 3.46 Å and Ca–Al 3.66 Å.", "Formation energy: −2.588 eV per atom, from fcc Ca (space group Fm-3m), fcc Al (space group Fm-3m), H₂ molecules, Si (space group Fd-3m) and O₂ molecules.", "Magnetism: no moments.", "r²SCAN had relaxed the crystal to 8.88 Å³ per atom.", "Band gap (r²SCANh): 7.05 eV, direct, at Γ. On this structure r²SCAN's gap is 6.13 eV, and direct."]}, "run_times": {"this_calculation": ["The learned potential PET-MAD, first guess at the structure, which DFT may not use (38 atoms): 12 s on 4 vCPUs (Intel Xeon).", "r²SCAN single point, 2 runs (38 atoms): 6 s (12 k-points) and 21 s (30 k-points, spin-polarised) on 4 vCPUs (AMD EPYC).", "r²SCAN single point, 2 runs (38 atoms, 147 k-points): 10 to 25 s each on 16 vCPUs (AMD EPYC).", "r²SCAN relaxation (38 atoms, 30 k-points, 5 steps): 7 s on 16 vCPUs (AMD EPYC).", "r²SCANh relaxation (38 atoms, 12 k-points, 6 steps): 42 s on 16 vCPUs (AMD EPYC).", "r²SCAN single point with band energies (38 atoms, 30 k-points, bands at 58 k-points): 9 s on 16 vCPUs (AMD EPYC).", "r²SCAN single point with band energies (38 atoms, 30 k-points, bands at 4 k-points): 9 s on 4 vCPUs (AMD EPYC).", "r²SCANh single point (38 atoms, 32 k-points): 28 s on 16 vCPUs (Intel Xeon).", "Together these used 35 vCPU-minutes."]}}